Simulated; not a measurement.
{"formula": "Rb2SrPu3O12", "space_group": "P-1", "property": "effective masses", "method": {"name": "r²SCAN without spin–orbit coupling or phonons, as the bare bands' conductivity masses, averaged over each edge's carriers at 300 K", "program": "The DFT code and BoltzTraP2 26.3.1"}, "notes": ["A carrier's mass is the harmonic mean over directions.", "The distance to the next band is the least at one k-point, among the states within 0.1 eV of the edge.", "A density-of-states mass is that of one band with both spins which would hold as many carriers.", "The moments are held in their order, which a real crystal may have lost at 300 K. Another order, even of nearly the same energy, can halve or double a heavy mass.", "Values are capped at 50 mₑ. A heavier mass is only rough, and the interpolation's noise can make it far too light.", "In reality an actinide's 5f bands are much changed by spin–orbit coupling and by correlation, which are left out, so the figures for any edge that is made of them are only a rough guide.", "Coordinates of k are in the reciprocal axes of the conventional cell.", "The remaining notes are on the crystal's structure and ground state.", "A partly filled 5f shell has several states in r²SCAN, and a calculation can end in one that is up to 0.1 eV per atom above the lowest, with another gap and another ranking of the magnetic orders. An order of the 5f electrons can distort a crystal far more here than it really does: in our tests it strained a cubic one by 3.5%.", "r²SCAN puts the filled 5f levels of plutonium too high and the empty ones too low, so the real gap may be much wider than r²SCAN's, as it was by 1.5 to 2 eV in our tests of three dioxides.", "With spin–orbit coupling a gap in r²SCAN is usually too narrow, so it needn't be nearer the real one than the gap without.", "r²SCAN can choose the wrong magnetic order, or give one to a crystal that really has none."], "caution": "Some of these results are doubtful; see the notes after them.", "structure": {"cell": {"a": 7.175, "b": 7.318, "c": 7.351, "alpha": 65.31, "beta": 64.82, "gamma": 65.03}, "sites": [["Rb", "2i", 0.348, 0.3935, 0.3968], ["Sr", "1a", 0, 0, 0], ["Pu", "1b", 0, 0, 0.5], ["Pu", "1c", 0, 0.5, 0], ["Pu", "1d", 0.5, 0, 0], ["O", "2i", 0.0045, 0.6882, 0.6832], ["O", "2i", 0.1954, 0.9861, 0.6065], ["O", "2i", 0.2005, 0.6026, 0.9835], ["O", "2i", 0.2269, 0.2581, 0.882], ["O", "2i", 0.2362, 0.8793, 0.2539], ["O", "2i", 0.4854, 0.8693, 0.8523]], "relaxed_in": "r²SCAN", "starting_structure": "a calculated one from the Alexandria database"}, "values": {"electron_mass_mₑ": 7.7, "electron_masses_by_direction_mₑ": {"at 21° from the normal to the ab plane": 3.9, "at 6° from [1−10]": 8.1, "at 3° from [111]": "over 50"}, "electron_density_of_states_mass_mₑ": 5.9, "effective_density_of_conduction_states_at_300_K_per_cm3": 3.6e+20, "conduction_bottom_at": "zone-boundary point k = (0.5, 0.5, 0.5)", "distance_to_the_next_conduction_band_of_its_spin_eV": 0.02, "distance_to_the_conduction_bottom_of_the_other_spin_eV": 0.05, "hole_mass_mₑ": 16, "hole_masses_by_direction_mₑ": {"at 12° from [1−10]": 8.5, "at 17° from [11−1]": 21, "at 9° from [011]": "over 50"}, "hole_density_of_states_mass_mₑ": 9.3, "effective_density_of_valence_states_at_300_K_per_cm3": 7.1e+20, "valence_top_at": "zone-boundary point k = (0, 0.5, 0)", "distance_to_the_next_valence_band_of_its_spin_eV": 0.31, "distance_to_the_valence_top_of_the_other_spin_eV": 0.58}, "ground_state": {"method": "r²SCAN", "program": "dft", "energy_above_hull_meV_per_atom": 18, "magnetic_order": "ferrimagnetic"}, "notes_on_the_results": {"notes": ["Electrons, whose edge lies at the zone-boundary point k = (0.5, 0.5, 0.5): 3.92 mₑ at 21° from the normal to the ab plane, 8.10 at 6° from [1−10] and 100 at 3° from [111], with a harmonic mean of 7.72. Their density-of-states mass, that of one band with both spins which would hold as many carriers as all their valleys do, is 5.92 mₑ. At the edge's own wavevector, the next band of its spin lies 0.09 eV higher. Among the states within 0.1 eV of the edge, that vertical distance falls to about 0.02 eV. The other spin's edge lies about 0.05 eV higher.", "Holes, whose edge lies at the zone-boundary point k = (0, 0.5, 0): 8.47 mₑ at 12° from [1−10], 20.8 at 17° from [11−1] and 59 at 9° from [011], with a harmonic mean of 16.4. Their density-of-states mass, that of one band with both spins which would hold as many carriers as all their valleys do, is 9.28 mₑ. At the edge's own wavevector, the next band of its spin lies 0.43 eV lower. Among the states within 0.1 eV of the edge, that vertical distance falls to about 0.31 eV. The other spin's edge lies about 0.58 eV lower.", "The gap of these bands, 1.08 eV, is well under HSE06's, 2.73, so their edges may be other states than the real ones, or have other shapes.", "The remaining notes are on the crystal's structure and ground state.", "The crystal's relaxation began in space group R-3m with 18 atoms in the primitive cell, and didn't keep that symmetry.", "The ground state's moments on plutonium are the spins alone, without the orbital moments that spin–orbit coupling brings. The real moments on plutonium, and their order, may be quite different, or they may vanish.", "Against the structure on which the magnetic orders were first compared, the lowest one's relaxation strains the crystal by up to 3.5% and shifts atoms by up to 1.10 Å."], "on_the_method": {"known_error": "We have no test on magnets or on bands as narrow as its electrons' and holes', whose masses depend strongly on the functional, and whose real carriers often hop as small polarons."}}, "run_times": {"this_property": ["r²SCAN single point with band energies, 4 runs (18 atoms, 150 k-points, spin-polarised): from 88 s (bands at 106 k-points) to 2.3 min (bands at 320 k-points) on 16 vCPUs (AMD EPYC), summing to 8.0 min.", "BoltzTraP2, band interpolation and Boltzmann transport (18 atoms, 9 bands, 370 irreducible k-points): 6 s on 4 vCPUs (AMD EPYC).", "Together these used 2.1 vCPU-hours."]}}